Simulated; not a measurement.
{"formula": "SrHfS3", "space_group": "Pnma", "property": "Bader charges", "method": {"name": "r²SCAN, with Bader's analysis of the density", "program": "our DFT code", "known_error": "In our tests on over 100 crystals, our DFT code's and VASP's mean charges of an element differed by 0.01 e in the median, and by about 0.3 e at most, in perchlorates, where our DFT code's match a calculation with all the electrons."}, "notes": ["Sites are numbered by element in the order of the structure's list, and are given only where an element's atoms differ by 0.05 e or more.", "A Bader charge is not an oxidation state: in a salt it's usually smaller, and in an alloy it also counts how the atoms share the space.", "Our own script averages the atoms' charges, and gives any maximum of the density on a bond between two like atoms of a non-metal or metalloid to those atoms.", "The values leave out spin–orbit coupling.", "The remaining notes are on the crystal's structure and ground state.", "A crystal with this formula and space group has been made, but this one began from another, predicted structure, and needn't have the same arrangement of atoms."], "structure": {"cell": {"a": 8.609, "b": 3.805, "c": 13.92}, "sites": [["Sr", "4c", 0.0616, 0.25, 0.1795], ["Hf", "4c", 0.3287, 0.25, 0.944], ["S", "4c", 0.2104, 0.25, 0.7853], ["S", "4c", 0.3354, 0.25, 0.5134], ["S", "4c", 0.4855, 0.25, 0.1048]], "relaxed_in": "r²SCAN", "starting_structure": "a calculated one from the Open Quantum Materials Database"}, "values": {"mean_charges_e": {"Sr": 1.56, "Hf": 2.26, "S": -1.27}, "charges_of_unlike_sites_e": {"S1": -1.3, "S2": -1.28, "S3": -1.24}, "mean_basin_volumes_Å3": {"Sr": 18.5, "Hf": 12.3, "S": 27.8}}, "ground_state": {"method": "r²SCAN", "program": "our DFT code", "energy_above_hull_meV_per_atom": 0, "magnetic_order": "none"}, "notes_on_the_results": {"notes": ["The remaining notes are on the crystal's structure and ground state.", "At its size, the gap in r²SCAN is typically 20 to 40% too narrow, by our tests, and can be under half the real one."]}, "run_times": {"this_property": ["Our DFT code, r²SCAN single point with Bader charges (20 atoms, 84 k-points): 46 s on 4 vCPUs (AMD EPYC)."]}}